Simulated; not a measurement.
{"formula": "MnRu2Zn", "space_group": "P4/mmm", "property": "magnetic ground state among collinear orders", "method": {"name": "r²SCAN", "program": "our DFT code", "known_error": "On metals of V to Ni other than oxides and halides in our tests, it told rightly whether a magnet has a net moment or is an antiferromagnet in 82 of 96, made strong magnets' net moments 14% too large on average, and gave moments to 13 of 22 that have no magnetic order. Its competing phases and elements may have used any of our builds. Put on one zero, their energies agreed within 0.13 meV per atom in nine of ten, but about one magnetic run in fifty ended in another state."}, "notes": ["The moments are spins alone, and a site's is that within a sphere whose radius is about 0.4 of its atom's shortest bond.", "Plain r²SCAN's moments in the antiferromagnetic metals that we tested were about right where the measured ones are large, but 1 to 2 μB too high where those are about 2 μB or less. Plain r²SCAN also gives moments, small or large, to many metals that have no magnetic order."], "caution": "Some of these results are doubtful; see the notes after them.", "values": {"magnetic_order": "antiferromagnetic", "kind_of_order_is_decided_in_this_method": true, "net_moment_μB_per_formula_unit": 0.0, "site_moments_μB": {"Mn": [3.16, -3.16], "Ru": [0.41, -0.41]}, "list_of_orders": [{"order": "the ground state's order (spins opposed in none of the Mn–Mn pairs at 2.97 Å and all at 6.02 Å)", "energy_meV_per_magnetic_atom": -24}, {"order": "parallel spins on Mn with Ru opposed", "energy_meV_per_magnetic_atom": 0}, {"order": "spins opposed in half of the Mn–Mn pairs at 2.97 Å and all at 6.02 Å", "energy_meV_per_magnetic_atom": 22}, {"order": "spins opposed in half of the Mn–Mn pairs at 2.97 Å and none at 6.02 Å", "energy_meV_per_magnetic_atom": 47}, {"order": "spins opposed in all of the Mn–Mn pairs at 2.97 Å and all at 6.02 Å", "energy_meV_per_magnetic_atom": 53}]}, "structure": {"cell": {"a": 2.966, "c": 6.039}, "sites": [["Mn", "1a", 0, 0, 0], ["Ru", "2h", 0.5, 0.5, 0.2432], ["Zn", "1b", 0, 0, 0.5]], "relaxed_in": "r²SCAN", "starting_structure": "a calculated one from the Alexandria database"}, "ground_state": {"method": "r²SCAN", "program": "our DFT code", "energy_above_hull_meV_per_atom": 49}, "repeats": [{"of": "relaxation and ground state", "report": ["VASP relaxed MnRu₂Zn again in r²SCAN, from our DFT code's structure but with its own starting spins, with VASP's own PAW files and energies of the elements. Our DFT code's values are in brackets.", "It has space group P4/mmm, with a = 2.968 Å (2.966 Å), c = 6.036 Å (6.039 Å), and no atom shifted by more than 0.001 Å within the cell.", "Formation energy: −0.067 eV per atom (−0.070).", "Volume: 13.29 Å³ per atom (13.28).", "Gap: 0.00 eV (0.00).", "Net moment: 0.00 μB per formula unit (0.00).", "Largest site moment: 3.16 μB (3.16).", "Magnetism: antiferromagnetic, with no net moment. Spins are parallel out to 5.94 Å, and opposed in all of the Mn–Mn pairs at 6.04 Å and in none at 6.64 Å. The spins form alternating (001) layers, 6.0 Å apart. The moments within atomic spheres, whose radii are about 0.4 of each atom's shortest bond and so grow with it, are Mn ±3.16, Ru ±0.42 μB.", "This is the lowest state found from nine collinear starts. On the structure relaxed from parallel spins, rougher runs with fewer k-points give the states these energies in meV per Mn, by the share of Mn–Mn pairs that are opposed: this order (none at 2.97 Å and all at 6.04 Å), −14.2; parallel on Mn with Ru opposed, 0; half at 2.97 Å and all at 6.04 Å, +30; half at 2.97 Å and none at 6.04 Å, +49; all at 2.97 Å and all at 6.04 Å, +63. With each relaxed and with the full k-points, this state lies 20 meV per Mn below the state whose large Mn spins are parallel. The list leaves out further states, from +49 up."], "run_times": {"this_calculation": ["VASP, r²SCAN single point, 10 runs (spin-polarised, light settings): from 91 s (4 atoms, 600 k-points) to 10 min (8 atoms, 288 k-points) on 4 vCPUs, summing to 46 min.", "VASP, r²SCAN single point, 3 runs (spin-polarised): from 8.7 min (8 atoms, 972 k-points) to 27 min (16 atoms, 192 k-points, light settings) on 16 vCPUs (AMD EPYC), summing to 51 min.", "The learned potential PET-OMat, finite-difference Hessian to precondition DFT's relaxation, 5 runs: from 9 s to 15 s (both of those: 8 atoms) on 4 vCPUs, summing to 57 s.", "VASP, r²SCAN relaxation, 5 runs (spin-polarised): from 2.6 min (4 atoms, 384 k-points, 2 steps) to 18 min (8 atoms, 972 k-points, 2 steps) on 16 vCPUs (AMD EPYC), summing to 48 min.", "VASP, r²SCAN single point with band energies (8 atoms, 972 k-points, bands at 123 k-points, spin-polarised): 13 min on 16 vCPUs (Intel Xeon).", "Together these used 33 vCPU-hours."]}}], "notes_on_the_results": {"notes": ["By their coarse meshes of k-points, the list's energies can be several meV off.", "Spins are parallel out to 5.93 Å, and opposed in all of the Mn–Mn pairs at 6.04 Å and in none at 6.63 Å. The spins form alternating (001) layers, 6.0 Å apart.", "This is the lowest state found from nine collinear starts. The list's distances and energies, per Mn, are from rougher runs with fewer k-points, on the structure relaxed from parallel spins. With the two compared states relaxed and with the full k-points, this state lies 23 meV per Mn below the state whose large Mn spins are parallel. The list leaves out further states, from +57 up."]}}